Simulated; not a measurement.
{"formula": "MgAg", "space_group": "Pm-3m", "property": "the elastic constants, and the bulk, shear and Young's moduli", "method": {"name": "small strains, starting from the crystal as relaxed in r²SCAN+rVV10", "program": "our DFT code", "run_in": "r²SCAN+rVV10", "as_run": ["Our DFT code strained the relaxed crystal, in r²SCAN+rVV10."], "in_general": "The cell is strained slightly along each independent direction, its atoms are relaxed, and the elastic constants are read from the stresses, in the ground state's own method and magnetic order. The moduli are Hill's means for a dense polycrystal at 0 K. They say how a perfect crystal gives at first, and nothing of when it yields or breaks. Our DFT code, VASP or ABINIT gives the forces and stresses, and our own scripts fit the constants to them. Outside our DFT code they also relax the atoms, and they correct VASP's stress for its cutoff."}, "notes": ["Our DFT code strained the relaxed crystal, in r²SCAN+rVV10."], "caution": "Some of these results are doubtful; see the notes after them.", "structure": {"cell": {"a": 3.289}, "sites": [["Mg", "1a", 0, 0, 0], ["Ag", "1b", 0.5, 0.5, 0.5]], "relaxed_in": "r²SCAN+rVV10", "starting_structure": "a measured one from the Crystallography Open Database"}, "values": {"bulk_modulus_in_GPa": 74, "shear_modulus_in_GPa": 33, "Young's_modulus_in_GPa": 87}, "notes_on_the_results": {"notes": ["Elastic constants in GPa (atoms relaxed under strains of about 2%): C₁₁ = 93.6, C₁₂ = 64.0, C₄₄ = 57.2.", "A polycrystal, by Hill's mean: bulk modulus 73.8 GPa, shear modulus 33.5 GPa, Young's modulus 87.2 GPa, Poisson's ratio 0.30. The crystal is so anisotropic that the mean is only a rough guide, since Reuss's and Voigt's bounds put the shear modulus between 26.7 and 40.3 GPa."]}, "run_times": {"this_calculation": ["Our DFT code, r²SCAN+rVV10 relaxation in a fixed cell for the elastic constants, 2 runs (2 atoms, 25×25×25 k-mesh, 1 step): 9 to 12 s each on 16 vCPUs (AMD EPYC)."]}}